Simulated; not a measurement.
{"material": "Rh₂Sn on GaN(000-1)", "family": "contacts to nitride semiconductors", "design": {"semiconductor": "GaN", "face": "(000-1)", "contact": "Rh2Sn"}, "name": "Rh₂Sn on GaN(000-1)", "semiconductor": "GaN", "semiconductor_face": "(000-1)", "contact": "Rh2Sn", "contact_structure": "relaxed from COD 1522864", "contact_space_group": "Pnma", "spin": "none, so any magnetic order is left out", "terminating_element": null, "segregated_element": null, "method": "Periodic cells of alternating semiconductor and contact, each with two interfaces and its own orientation of the contact, which takes the strain. The learned potential PET-MAD chose each cell's endings and arrangement. Our DFT code then relaxed all but the semiconductor's middle in r²SCAN (PAW, 480 eV). A barrier joins r²SCAN's Fermi level to the bulk's HSE06 band edges through the electrostatic potential in that middle, with spin–orbit coupling in the valence edge. It is the named face's, and the interface energy is the mean of that face's and the opposite one's. The interface energy is against the bulk semiconductor and the strained contact, whose strain energy is the learned potential's, at the chemical potentials given, which are in the middle of any range that is left free, and against the pure element for any added atoms. That with no reservoir has each cell at the potentials that favour it least, of those that the two crystals allow. A relaxation has settled once its forces are under 0.12 eV/Å and the next step promises under 0.03 eV, or once they are under 0.35 eV/Å and two steps have gained under 0.03 eV.", "check_against_measurements": {"summary": "This method failed its comparison with measurements on such contacts. Against published electron barriers of 13 contacts on GaN and AlN, it was 1.16 eV off (root mean square), though studies of n-type and p-type layers differ by more than that among themselves. Within one study, the difference between two contacts was 1.00 eV off, which is worse than the 0.42 eV of predicting none. AlGaN₂, BN, most compounds and interface energies are unchecked. That comparison came before the search was made to favour stoichiometric faces, and a rerun of most of its cases was still worse than predicting none. The calculated gaps of GaN and AlN are 3.15 and 5.61 eV, against a measured 3.43 (Liu et al., MRS Proceedings) and 6.02 (Physical Review B 82, 075208, 2010). So these values are this method's, and aren't known to be a real contact's.", "properties": {}}, "notes": ["on this polar face the barrier is rough, as the potential's slope in the semiconductor's middle is followed in a straight line to the face", "every interface is clean and at 0 K; the search lets the outer 3 to 4 Å of each crystal mix, which for a reactive metal can take up most or all of the contact, as that may be only 11 Å thick", "the search is short and can miss the lowest arrangement, and the barriers have no image lowering or band bending", "the k-mesh is shifted to leave out the zone's centre, so states at a band's very edge aren't sampled; a negative barrier means that the Fermi level lies in the band, and its size is rough", "VASP supplied the band edges' small steps from the k-mesh to the true extrema, and the spin–orbit shift", "in choosing the cells, any more or less N than a stoichiometric face has was priced at whichever end of the semiconductor's range of chemical potentials favours it least", "the search could add or remove outer atoms, so the element that meets the contact needn't be the one that usually ends this face"], "electron_barrier_eV": 1.9, "hole_barrier_eV": 1.25, "hse06_band_gap_eV": 3.15, "interface_energy_J_per_m2": 1.78, "interface_energy_with_no_reservoir_J_per_m2": 2.04, "values_are": "means over the cells", "cells_without_a_result": 0, "barrier_standard_error_eV": 0.37, "barrier_standard_error_is": "from these cells' scatter", "chemical_potentials_against_the_elements_eV": {"Ga": -0.65, "N": -0.65, "Rh": -0.31, "Sn": -0.62}, "cells": [{"contact_face": "(011)", "contact_strains_percent": [5.2, -0.4], "area_angstrom2": 52.8, "formula": "Ga54N54Rh27Sn16", "electron_barrier_eV": 1.52, "hole_barrier_eV": 1.63, "interface_energy_J_per_m2": 1.69, "rough_electron_barrier_at_the_opposite_face_eV": 1.4, "k_mesh": [6, 4, 1], "largest_force_eV_per_angstrom": 0.079, "relaxation_settled": true, "thickest_mixed_layer_angstrom": 0.0, "contact_atoms": 43, "contact_atoms_over_3.6_angstrom_from_the_semiconductors": 30, "structure_from_the_learned_potential": {"lattice_angstrom": [[4.783, 2.761, 0.0], [-4.783, 8.284, 0.0], [-0.67, -4.251, 37.444]], "species": ["Rh", "Rh", "Rh", "Rh", "Rh", "Rh", "Sn", "Sn", "Sn", "Sn", "Rh", "Rh", "Ga", "Ga", "Ga", "Ga", "Ga", "Ga", "N", "N", "N", "N", "N", "N", "Ga", "Ga", "Ga", "Ga", "Ga", "Ga", "N", "N", "N", "N", "N", "N", "Ga", "Ga", "Ga", "Ga", "Ga", "Ga", "N", "N", "N", "N", "N", "N", "Ga", "Ga", "Ga", "Ga", "Ga", "Ga", "N", "N", "N", "N", "N", "N", "Ga", "Ga", "Ga", "Ga", "Ga", "Ga", "N", "N", "N", "N", "N", "N", "Ga", "Ga", "Ga", "Ga", "Ga", "Ga", "N", "N", "N", "N", "N", "N", "Ga", "Ga", "Ga", "Ga", "Ga", "Ga", "N", "N", "N", "N", "N", "N", "Ga", "Ga", "Ga", "Ga", "Ga", "Ga", "N", "N", "N", "N", "N", "N", "Ga", "Ga", "Ga", "Ga", "Ga", "Ga", "N", "N", "N", "N", "N", "N", "Sn", "Sn", "Rh", "Rh", "Sn", "Sn", "Rh", "Rh", "Rh", "Rh", "Rh", "Rh", "Rh", "Sn", "Sn", "Sn", "Sn", "Rh", "Rh", "Rh", "Rh", "Rh", "Rh", "Rh", "Rh", "Sn", "Sn", "Sn", "Sn", "Rh", "Rh"], "cartesian_positions_angstrom": [[0.225, 10.077, -15.412], [0.707, 4.852, -15.408], [-1.988, 8.308, -15.306], [-1.394, 3.074, -15.346], [2.58, 2.926, -14.27], [0.985, 7.536, -14.045], [-1.314, 5.821, -13.871], [0.437, 1.325, -14.002], [2.134, 5.314, -13.144], [-0.922, 9.181, -13.116], [-3.216, 7.408, -12.842], [0.017, 3.699, -12.825], [-3.227, 5.588, -10.83], [1.565, 2.809, -10.759], [-4.708, 8.22, -10.744], [0.014, 5.458, -10.708], [-1.692, 8.224, -10.658], [-1.5, 2.807, -10.666], [0.037, 3.69, -9.922], [3.227, 3.666, -10.159], [1.598, 6.473, -10.137], [-1.579, 6.385, -10.064], [1.57, 0.976, -10.039], [-0.057, 9.154, -10.027], [3.198, 3.669, -8.139], [1.591, 6.456, -8.135], [-0.01, 9.187, -8.086], [1.586, 0.934, -8.08], [-1.594, 6.424, -8.092], [0.014, 3.684, -7.995], [3.174, 5.509, -7.484], [0.011, 5.539, -7.452], [1.619, 2.763, -7.445], [-0.005, 11.04, -7.476], [-1.61, 8.269, -7.469], [1.594, 8.276, -7.468], [1.594, 8.281, -5.507], [-1.598, 8.279, -5.508], [3.181, 5.516, -5.513], [0.004, 5.533, -5.495], [-0.002, -0.002, -5.511], [1.607, 2.76, -5.49], [-0.003, 9.202, -4.879], [-3.19, 9.2, -4.874], [1.598, 6.443, -4.871], [-1.597, 6.441, -4.872], [3.194, 3.683, -4.87], [-0.002, 3.68, -4.884], [0.0, 9.204, -2.917], [-3.188, 9.204, -2.917], [1.594, 6.443, -2.917], [-1.594, 6.443, -2.917], [3.188, 3.682, -2.917], [0.0, 3.682, -2.917], [1.594, 8.284, -2.277], [-1.594, 8.284, -2.277], [3.188, 5.522, -2.277], [0.0, 5.522, -2.277], [0.0, 0.0, -2.277], [1.594, 2.761, -2.277], [1.594, 8.284, -0.32], [-1.594, 8.284, -0.32], [3.188, 5.522, -0.32], [0.0, 5.522, -0.32], [0.0, 0.0, -0.32], [1.594, 2.761, -0.32], [0.0, 9.204, 0.32], [-3.188, 9.204, 0.32], [1.594, 6.443, 0.32], [-1.594, 6.443, 0.32], [3.188, 3.682, 0.32], [0.0, 3.682, 0.32], [0.0, 9.204, 2.277], [-3.188, 9.204, 2.277], [1.594, 6.443, 2.277], [-1.594, 6.443, 2.277], [3.188, 3.682, 2.277], [0.0, 3.682, 2.277], [1.594, 8.284, 2.917], [-1.594, 8.284, 2.917], [3.188, 5.522, 2.917], [0.0, 5.522, 2.917], [0.0, 0.0, 2.917], [1.594, 2.761, 2.917], [1.597, 8.285, 4.868], [-1.594, 8.286, 4.86], [3.186, 5.523, 4.87], [0.004, 5.524, 4.868], [-0.003, 0.008, 4.87], [1.596, 2.767, 4.869], [-0.002, 9.207, 5.492], [-3.185, 9.209, 5.501], [1.595, 6.444, 5.517], [-1.59, 6.447, 5.501], [3.184, 3.686, 5.525], [-0.003, 3.681, 5.508], [-0.004, 9.208, 7.434], [-0.01, 3.678, 7.456], [-1.586, 6.454, 7.45], [1.595, 6.442, 7.474], [-3.178, 9.207, 7.448], [3.18, 3.691, 7.487], [-3.188, 5.538, 8.062], [-0.005, 5.512, 8.097], [-4.772, 8.286, 8.069], [1.575, 2.756, 8.117], [-1.587, 8.292, 8.102], [-1.594, 2.772, 8.14], [-3.181, 5.59, 9.997], [-0.025, 5.501, 10.053], [-4.727, 8.259, 10.0], [1.536, 2.73, 10.07], [-1.562, 8.294, 10.074], [-1.593, 2.799, 10.113], [1.562, 6.487, 10.604], [-1.588, 6.449, 10.676], [3.19, 3.658, 10.56], [-3.18, 9.186, 10.737], [0.012, 9.222, 10.694], [0.002, 3.69, 10.813], [1.089, 7.004, 12.609], [3.297, 3.233, 12.585], [-1.562, 6.419, 12.784], [0.023, 9.386, 12.876], [-0.108, 3.886, 13.156], [-2.959, 8.638, 12.935], [2.5, 5.249, 13.918], [1.761, 2.467, 14.541], [-2.494, 5.047, 14.824], [-0.231, 0.562, 14.831], [0.033, 6.119, 14.952], [-0.573, 3.335, 16.002], [-2.356, 7.772, 15.586], [1.957, 4.566, 16.314], [0.026, 8.962, 15.694], [-1.28, 5.72, 17.188], [0.846, 1.231, 17.114], [1.285, 7.004, 17.296], [3.227, 2.333, 17.118], [0.666, 4.022, 18.498], [-3.695, 7.01, 18.209], [-1.127, 8.122, 18.355], [3.355, 5.036, 18.541], [-1.811, 5.134, 19.657], [1.322, 1.479, 19.651], [0.814, 6.346, 19.759], [3.784, 2.562, 19.666], [-2.326, 7.541, 20.685], [-0.44, 3.104, 20.91], [0.265, 8.744, 20.838], [2.041, 4.169, 20.997]]}, "structure_relaxed_in_r2scan": {"lattice_angstrom": [[4.783, 2.761, 0.0], [-4.783, 8.284, 0.0], [-0.737, -4.149, 37.474]], "species": ["Rh", "Rh", "Rh", "Rh", "Rh", "Rh", "Sn", "Sn", "Sn", "Sn", "Rh", "Rh", "Ga", "Ga", "Ga", "Ga", "Ga", "Ga", "N", "N", "N", "N", "N", "N", "Ga", "Ga", "Ga", "Ga", "Ga", "Ga", "N", "N", "N", "N", "N", "N", "Ga", "Ga", "Ga", "Ga", "Ga", "Ga", "N", "N", "N", "N", "N", "N", "Ga", "Ga", "Ga", "Ga", "Ga", "Ga", "N", "N", "N", "N", "N", "N", "Ga", "Ga", "Ga", "Ga", "Ga", "Ga", "N", "N", "N", "N", "N", "N", "Ga", "Ga", "Ga", "Ga", "Ga", "Ga", "N", "N", "N", "N", "N", "N", "Ga", "Ga", "Ga", "Ga", "Ga", "Ga", "N", "N", "N", "N", "N", "N", "Ga", "Ga", "Ga", "Ga", "Ga", "Ga", "N", "N", "N", "N", "N", "N", "Ga", "Ga", "Ga", "Ga", "Ga", "Ga", "N", "N", "N", "N", "N", "N", "Sn", "Sn", "Rh", "Rh", "Sn", "Sn", "Rh", "Rh", "Rh", "Rh", "Rh", "Rh", "Rh", "Sn", "Sn", "Sn", "Sn", "Rh", "Rh", "Rh", "Rh", "Rh", "Rh", "Rh", "Rh", "Sn", "Sn", "Sn", "Sn", "Rh", "Rh"], "cartesian_positions_angstrom": [[0.249, 10.034, -15.443], [0.738, 4.817, -15.446], [-1.925, 8.21, -15.362], [-1.345, 2.985, -15.386], [2.668, 2.814, -14.233], [1.03, 7.388, -14.086], [-1.343, 5.789, -13.933], [0.466, 1.309, -13.993], [2.259, 5.246, -13.143], [-0.895, 8.996, -13.126], [-3.29, 7.35, -12.881], [0.107, 3.745, -12.88], [-3.234, 5.612, -10.829], [1.537, 2.838, -10.785], [-4.719, 8.234, -10.776], [0.01, 5.456, -10.742], [-1.682, 8.254, -10.656], [-1.507, 2.816, -10.667], [0.019, 3.705, -9.9], [3.216, 3.676, -10.146], [1.588, 6.488, -10.144], [-1.582, 6.405, -10.075], [1.564, 0.992, -10.055], [-0.055, 9.181, -10.013], [3.192, 3.678, -8.152], [1.584, 6.466, -8.151], [-0.014, 9.205, -8.085], [1.578, 0.95, -8.1], [-1.595, 6.434, -8.109], [0.006, 3.695, -7.998], [3.164, 5.519, -7.476], [0.006, 5.554, -7.444], [1.615, 2.774, -7.437], [-0.008, 11.056, -7.468], [-1.618, 8.281, -7.468], [1.591, 8.287, -7.466], [1.592, 8.286, -5.512], [-1.604, 8.284, -5.513], [3.174, 5.52, -5.515], [0.0, 5.539, -5.498], [-0.005, 0.006, -5.513], [1.604, 2.765, -5.494], [-0.005, 9.207, -4.877], [-3.192, 9.206, -4.868], [1.595, 6.45, -4.864], [-1.6, 6.447, -4.868], [3.191, 3.688, -4.863], [-0.005, 3.686, -4.879], [0.0, 9.204, -2.917], [-3.188, 9.204, -2.917], [1.594, 6.443, -2.917], [-1.594, 6.443, -2.917], [3.188, 3.682, -2.917], [0.0, 3.682, -2.917], [1.594, 8.284, -2.277], [-1.594, 8.284, -2.277], [3.188, 5.522, -2.277], [0.0, 5.522, -2.277], [0.0, 0.0, -2.277], [1.594, 2.761, -2.277], [1.594, 8.284, -0.32], [-1.594, 8.284, -0.32], [3.188, 5.522, -0.32], [0.0, 5.522, -0.32], [0.0, 0.0, -0.32], [1.594, 2.761, -0.32], [0.0, 9.204, 0.32], [-3.188, 9.204, 0.32], [1.594, 6.443, 0.32], [-1.594, 6.443, 0.32], [3.188, 3.682, 0.32], [0.0, 3.682, 0.32], [0.0, 9.204, 2.277], [-3.188, 9.204, 2.277], [1.594, 6.443, 2.277], [-1.594, 6.443, 2.277], [3.188, 3.682, 2.277], [0.0, 3.682, 2.277], [1.594, 8.284, 2.917], [-1.594, 8.284, 2.917], [3.188, 5.522, 2.917], [0.0, 5.522, 2.917], [0.0, 0.0, 2.917], [1.594, 2.761, 2.917], [1.6, 8.278, 4.872], [-1.591, 8.282, 4.864], [3.189, 5.516, 4.873], [0.006, 5.516, 4.873], [-0.001, 0.004, 4.874], [1.599, 2.761, 4.873], [0.003, 9.204, 5.488], [-3.182, 9.204, 5.501], [1.601, 6.436, 5.514], [-1.586, 6.443, 5.496], [3.188, 3.681, 5.53], [0.001, 3.672, 5.508], [0.005, 9.203, 7.434], [-0.002, 3.662, 7.462], [-1.577, 6.446, 7.448], [1.605, 6.431, 7.476], [-3.17, 9.201, 7.453], [3.188, 3.682, 7.5], [-3.181, 5.529, 8.049], [0.004, 5.498, 8.08], [-4.761, 8.279, 8.075], [1.585, 2.746, 8.124], [-1.578, 8.286, 8.09], [-1.588, 2.761, 8.15], [-3.172, 5.581, 9.99], [-0.023, 5.477, 10.035], [-4.71, 8.25, 10.018], [1.551, 2.715, 10.086], [-1.548, 8.284, 10.066], [-1.591, 2.784, 10.137], [1.552, 6.479, 10.595], [-1.57, 6.438, 10.635], [3.207, 3.641, 10.584], [-3.154, 9.171, 10.746], [0.028, 9.213, 10.691], [0.011, 3.675, 10.814], [1.013, 6.971, 12.58], [3.305, 3.238, 12.611], [-1.631, 6.353, 12.764], [0.119, 9.39, 12.889], [-0.066, 3.838, 13.161], [-2.876, 8.624, 12.954], [2.514, 5.288, 13.914], [1.769, 2.475, 14.538], [-2.576, 5.089, 14.79], [-0.202, 0.544, 14.809], [0.006, 6.048, 14.887], [-0.622, 3.415, 16.014], [-2.369, 7.868, 15.762], [1.941, 4.552, 16.294], [0.037, 9.026, 15.738], [-1.322, 5.746, 17.159], [0.785, 1.285, 17.104], [1.247, 6.988, 17.268], [3.195, 2.335, 17.13], [0.596, 4.126, 18.503], [-3.744, 7.048, 18.256], [-1.129, 8.087, 18.414], [3.387, 4.977, 18.511], [-1.862, 5.203, 19.655], [1.307, 1.499, 19.634], [0.783, 6.398, 19.761], [3.779, 2.56, 19.681], [-2.349, 7.576, 20.738], [-0.475, 3.137, 20.877], [0.268, 8.76, 20.876], [2.017, 4.177, 20.943]]}}, {"contact_face": "(001)", "contact_strains_percent": [0.6, -0.4], "area_angstrom2": 70.4, "formula": "Ga72N72Rh52Sn30", "electron_barrier_eV": 2.27, "hole_barrier_eV": 0.88, "interface_energy_J_per_m2": 1.88, "rough_electron_barrier_at_the_opposite_face_eV": 0.61, "k_mesh": [6, 2, 1], "largest_force_eV_per_angstrom": 0.081, "relaxation_settled": true, "thickest_mixed_layer_angstrom": 0.0, "contact_atoms": 82, "contact_atoms_over_3.6_angstrom_from_the_semiconductors": 68, "structure_from_the_learned_potential": {"lattice_angstrom": [[4.783, 2.761, 0.0], [-6.377, 11.045, 0.0], [-1.572, 6.09, 43.052]], "species": ["Rh", "Rh", "Rh", "Rh", "Rh", "Rh", "Sn", "Sn", "Sn", "Rh", "Rh", "Rh", "Rh", "Sn", "Sn", "Sn", "Rh", "Ga", "Ga", "Ga", "Ga", "Ga", "Ga", "Ga", "N", "N", "N", "Ga", "N", "N", "N", "N", "N", "Ga", "Ga", "Ga", "Ga", "Ga", "Ga", "Ga", "Ga", "N", "N", "N", "N", "N", "N", "N", "N", "Ga", "Ga", "Ga", "Ga", "Ga", "Ga", "Ga", "Ga", "N", "N", "N", "N", "N", "N", "N", "N", "Ga", "Ga", "Ga", "Ga", "Ga", "Ga", "Ga", "Ga", "N", "N", "N", "N", "N", "N", "N", "N", "Ga", "Ga", "Ga", "Ga", "Ga", "Ga", "Ga", "Ga", "N", "N", "N", "N", "N", "N", "N", "N", "Ga", "Ga", "Ga", "Ga", "Ga", "Ga", "Ga", "Ga", "N", "N", "N", "N", "N", "N", "N", "N", "Ga", "Ga", "Ga", "Ga", "Ga", "Ga", "Ga", "Ga", "N", "N", "N", "N", "N", "N", "N", "N", "Ga", "Ga", "Ga", "Ga", "Ga", "Ga", "Ga", "Ga", "N", "N", "N", "N", "N", "N", "N", "N", "Ga", "Ga", "Ga", "Ga", "Ga", "Ga", "Ga", "Ga", "N", "N", "N", "N", "N", "N", "N", "N", "Sn", "Sn", "Sn", "Rh", "Rh", "Rh", "Rh", "Rh", "Sn", "Sn", "Sn", "Rh", "Rh", "Rh", "Rh", "Rh", "Rh", "Sn", "Sn", "Sn", "Rh", "Rh", "Rh", "Rh", "Rh", "Rh", "Sn", "Sn", "Sn", "Rh", "Rh", "Rh", "Rh", "Rh", "Rh", "Sn", "Sn", "Sn", "Rh", "Rh", "Rh", "Rh", "Rh", "Rh", "Sn", "Sn", "Sn", "Rh", "Rh", "Rh", "Rh", "Rh", "Rh", "Sn", "Sn", "Sn", "Rh", "Rh", "Rh", "Rh", "Rh", "Rh", "Sn", "Sn", "Sn"], "cartesian_positions_angstrom": [[2.736, 3.758, -15.901], [0.561, 7.427, -15.965], [-1.65, 11.082, -15.639], [0.356, 2.436, -15.546], [-1.794, 6.061, -15.667], [-3.992, 9.695, -15.426], [-3.885, 12.148, -14.347], [-1.78, 8.536, -14.465], [0.358, 5.0, -14.522], [0.623, 9.702, -14.456], [-1.666, 13.69, -13.899], [2.64, 6.239, -14.451], [2.006, 3.415, -13.235], [-0.401, 11.642, -13.212], [-0.403, 2.259, -13.01], [-2.373, 5.663, -13.091], [-0.111, 7.181, -12.899], [1.616, 2.832, -10.836], [-1.474, 8.16, -10.846], [-0.033, 5.605, -10.784], [-4.777, 8.261, -10.678], [-0.021, -0.007, -10.963], [1.533, 8.231, -10.561], [-1.586, 2.754, -10.534], [-3.117, 9.163, -10.169], [1.571, 0.927, -10.17], [0.01, 3.745, -10.077], [-3.184, 11.043, -10.425], [-1.59, 12.0, -10.08], [-0.025, 9.214, -10.015], [3.23, 3.652, -10.054], [1.592, 6.397, -9.991], [-1.646, 6.415, -9.966], [0.008, 3.708, -8.104], [-3.159, 9.17, -8.112], [1.56, 0.939, -8.143], [-0.014, 9.198, -8.059], [-1.578, 11.996, -8.091], [3.198, 3.661, -8.1], [-1.602, 6.43, -8.046], [1.587, 6.423, -8.028], [-3.195, 11.043, -7.548], [-1.577, 2.748, -7.471], [-4.776, 8.294, -7.488], [0.01, 0.005, -7.465], [1.576, 8.274, -7.438], [1.592, 2.757, -7.488], [-1.598, 8.279, -7.442], [-0.008, 5.518, -7.426], [-4.782, 8.289, -5.508], [-3.193, 11.047, -5.535], [-3.193, 5.519, -5.484], [-1.597, 8.285, -5.486], [-1.586, 2.756, -5.504], [-0.001, 5.516, -5.479], [0.005, 0.003, -5.502], [1.596, 2.759, -5.516], [-1.6, 11.962, -4.894], [-4.777, 11.964, -4.888], [-0.004, 9.212, -4.876], [-3.193, 9.212, -4.886], [1.599, 6.437, -4.873], [-1.598, 6.444, -4.869], [3.189, 3.676, -4.882], [0.004, 3.672, -4.873], [-1.594, 11.965, -2.917], [-4.783, 11.965, -2.917], [0.0, 9.204, -2.917], [-3.188, 9.204, -2.917], [1.594, 6.443, -2.917], [-1.594, 6.443, -2.917], [3.188, 3.682, -2.917], [0.0, 3.682, -2.917], [-4.783, 8.284, -2.277], [-3.188, 11.045, -2.277], [-3.188, 5.522, -2.277], [-1.594, 8.284, -2.277], [-1.594, 2.761, -2.277], [0.0, 5.522, -2.277], [0.0, 0.0, -2.277], [1.594, 2.761, -2.277], [-4.783, 8.284, -0.32], [-3.188, 11.045, -0.32], [-3.188, 5.522, -0.32], [-1.594, 8.284, -0.32], [-1.594, 2.761, -0.32], [0.0, 5.522, -0.32], [0.0, 0.0, -0.32], [1.594, 2.761, -0.32], [-1.594, 11.965, 0.32], [-4.783, 11.965, 0.32], [0.0, 9.204, 0.32], [-3.188, 9.204, 0.32], [1.594, 6.443, 0.32], [-1.594, 6.443, 0.32], [3.188, 3.682, 0.32], [0.0, 3.682, 0.32], [-1.594, 11.965, 2.277], [-4.783, 11.965, 2.277], [0.0, 9.204, 2.277], [-3.188, 9.204, 2.277], [1.594, 6.443, 2.277], [-1.594, 6.443, 2.277], [3.188, 3.682, 2.277], [0.0, 3.682, 2.277], [-4.783, 8.284, 2.917], [-3.188, 11.045, 2.917], [-3.188, 5.522, 2.917], [-1.594, 8.284, 2.917], [-1.594, 2.761, 2.917], [0.0, 5.522, 2.917], [0.0, 0.0, 2.917], [1.594, 2.761, 2.917], [-4.784, 8.289, 4.873], [-3.191, 11.052, 4.876], [-3.186, 5.522, 4.873], [-1.594, 8.286, 4.86], [-1.591, 2.758, 4.878], [0.003, 5.52, 4.876], [-0.002, 0.008, 4.878], [1.596, 2.765, 4.881], [-1.596, 11.972, 5.502], [-4.787, 11.969, 5.514], [-0.005, 9.203, 5.49], [-3.183, 9.206, 5.493], [1.597, 6.442, 5.503], [-1.592, 6.45, 5.494], [3.188, 3.683, 5.527], [-0.001, 3.68, 5.514], [-3.168, 9.208, 7.45], [-1.584, 6.463, 7.451], [-1.6, 11.974, 7.462], [1.595, 6.439, 7.464], [-0.016, 9.197, 7.442], [3.179, 3.68, 7.503], [1.587, 0.93, 7.485], [0.001, 3.676, 7.486], [-4.77, 8.282, 8.034], [-3.186, 5.54, 8.038], [-0.007, 5.528, 8.072], [-3.19, 11.041, 8.07], [1.592, 2.764, 8.128], [3.177, 5.527, 8.121], [-1.599, 13.799, 8.119], [-1.595, 8.286, 8.129], [-4.72, 8.248, 9.962], [-3.194, 5.603, 9.967], [-0.014, 5.477, 10.039], [-3.24, 11.064, 10.038], [-1.575, 2.835, 10.1], [-6.307, 11.03, 10.099], [1.542, 2.736, 10.139], [-1.578, 8.298, 10.15], [0.012, 9.219, 10.697], [-4.77, 11.965, 10.708], [0.003, 3.701, 10.71], [1.542, 6.508, 10.601], [-1.568, 11.894, 10.6], [3.206, 3.695, 10.677], [-3.208, 9.222, 10.684], [-1.593, 6.424, 10.687], [-1.258, 11.077, 12.541], [1.003, 7.176, 12.547], [3.451, 3.831, 12.736], [-3.539, 9.564, 12.743], [-1.457, 5.963, 12.744], [0.419, 9.444, 13.722], [-1.72, 13.096, 14.083], [2.514, 5.763, 14.088], [0.087, 4.225, 13.958], [-4.267, 11.769, 13.96], [-2.03, 8.033, 14.101], [2.243, 3.134, 15.075], [0.147, 6.797, 15.133], [-2.008, 10.532, 15.134], [-0.114, 1.771, 15.44], [-2.22, 5.439, 15.427], [-4.368, 9.162, 15.428], [2.484, 5.748, 16.653], [0.375, 9.42, 16.374], [-1.747, 13.082, 16.651], [0.185, 4.388, 16.689], [-1.934, 8.086, 16.744], [-4.075, 11.775, 16.689], [2.888, 3.506, 17.886], [0.772, 7.285, 17.862], [-1.274, 10.83, 17.864], [0.61, 2.193, 18.093], [-1.482, 5.885, 18.093], [-3.616, 9.581, 18.088], [-1.539, 3.411, 19.167], [-3.671, 7.084, 19.115], [-5.784, 10.767, 19.167], [0.836, 4.798, 19.493], [-1.286, 8.458, 19.508], [-3.398, 12.134, 19.491], [3.022, 3.588, 20.53], [0.898, 7.27, 20.523], [-1.225, 10.949, 20.526], [0.54, 2.16, 20.747], [-1.599, 5.842, 20.755], [-3.698, 9.492, 20.746], [2.591, 5.794, 21.903], [0.484, 9.482, 21.882], [-1.67, 13.149, 21.904], [0.107, 4.372, 22.111], [-2.002, 8.039, 22.142], [-4.15, 11.706, 22.09], [2.269, 3.161, 23.139], [0.202, 6.867, 23.153], [-1.968, 10.51, 23.145], [-0.137, 1.797, 23.493], [-2.18, 5.47, 23.528], [-4.362, 9.114, 23.494], [2.502, 5.787, 24.567], [0.42, 9.366, 24.544], [-1.788, 13.101, 24.535], [0.192, 4.491, 24.765], [-1.848, 7.993, 24.804], [-4.09, 11.788, 24.723], [2.9, 3.58, 25.905], [0.815, 7.183, 26.013], [-1.256, 10.883, 25.86], [0.574, 2.257, 26.043], [-1.47, 5.833, 26.34], [-3.564, 9.56, 26.013]]}, "structure_relaxed_in_r2scan": {"lattice_angstrom": [[4.783, 2.761, 0.0], [-6.377, 11.045, 0.0], [-1.564, 6.15, 43.139]], "species": ["Rh", "Rh", "Rh", "Rh", "Rh", "Rh", "Sn", "Sn", "Sn", "Rh", "Rh", "Rh", "Rh", "Sn", "Sn", "Sn", "Rh", "Ga", "Ga", "Ga", "Ga", "Ga", "Ga", "Ga", "N", "N", "N", "Ga", "N", "N", "N", "N", "N", "Ga", "Ga", "Ga", "Ga", "Ga", "Ga", "Ga", "Ga", "N", "N", "N", "N", "N", "N", "N", "N", "Ga", "Ga", "Ga", "Ga", "Ga", "Ga", "Ga", "Ga", "N", "N", "N", "N", "N", "N", "N", "N", "Ga", "Ga", "Ga", "Ga", "Ga", "Ga", "Ga", "Ga", "N", "N", "N", "N", "N", "N", "N", "N", "Ga", "Ga", "Ga", "Ga", "Ga", "Ga", "Ga", "Ga", "N", "N", "N", "N", "N", "N", "N", "N", "Ga", "Ga", "Ga", "Ga", "Ga", "Ga", "Ga", "Ga", "N", "N", "N", "N", "N", "N", "N", "N", "Ga", "Ga", "Ga", "Ga", "Ga", "Ga", "Ga", "Ga", "N", "N", "N", "N", "N", "N", "N", "N", "Ga", "Ga", "Ga", "Ga", "Ga", "Ga", "Ga", "Ga", "N", "N", "N", "N", "N", "N", "N", "N", "Ga", "Ga", "Ga", "Ga", "Ga", "Ga", "Ga", "Ga", "N", "N", "N", "N", "N", "N", "N", "N", "Sn", "Sn", "Sn", "Rh", "Rh", "Rh", "Rh", "Rh", "Sn", "Sn", "Sn", "Rh", "Rh", "Rh", "Rh", "Rh", "Rh", "Sn", "Sn", "Sn", "Rh", "Rh", "Rh", "Rh", "Rh", "Rh", "Sn", "Sn", "Sn", "Rh", "Rh", "Rh", "Rh", "Rh", "Rh", "Sn", "Sn", "Sn", "Rh", "Rh", "Rh", "Rh", "Rh", "Rh", "Sn", "Sn", "Sn", "Rh", "Rh", "Rh", "Rh", "Rh", "Rh", "Sn", "Sn", "Sn", "Rh", "Rh", "Rh", "Rh", "Rh", "Rh", "Sn", "Sn", "Sn"], "cartesian_positions_angstrom": [[2.702, 3.705, -15.988], [0.544, 7.35, -16.031], [-1.623, 11.04, -15.857], [0.318, 2.384, -15.557], [-1.809, 5.986, -15.645], [-3.966, 9.676, -15.48], [-3.879, 12.106, -14.485], [-1.798, 8.487, -14.561], [0.311, 4.909, -14.501], [0.548, 9.681, -14.558], [-1.675, 13.573, -14.144], [2.602, 6.141, -14.4], [2.001, 3.316, -13.294], [-0.344, 11.637, -13.24], [-0.398, 2.072, -13.031], [-2.498, 5.621, -13.117], [-0.193, 7.126, -12.926], [1.6, 2.849, -10.88], [-1.452, 8.164, -10.861], [-0.037, 5.639, -10.816], [-4.764, 8.285, -10.71], [-0.028, 0.024, -10.853], [1.568, 8.271, -10.568], [-1.586, 2.781, -10.593], [-3.106, 9.176, -10.139], [1.575, 0.948, -10.146], [0.01, 3.768, -10.098], [-3.183, 11.051, -10.38], [-1.585, 12.02, -10.075], [-0.012, 9.238, -10.027], [3.208, 3.678, -10.047], [1.599, 6.423, -10.008], [-1.626, 6.44, -9.943], [0.006, 3.726, -8.131], [-3.151, 9.174, -8.114], [1.564, 0.959, -8.13], [-0.007, 9.211, -8.077], [-1.569, 12.008, -8.085], [3.191, 3.685, -8.102], [-1.592, 6.446, -8.04], [1.593, 6.438, -8.055], [-3.19, 11.054, -7.537], [-1.573, 2.768, -7.47], [-4.77, 8.306, -7.481], [0.008, 0.021, -7.464], [1.58, 8.286, -7.436], [1.589, 2.777, -7.484], [-1.588, 8.296, -7.433], [0.005, 5.529, -7.426], [-4.779, 8.293, -5.507], [-3.192, 11.05, -5.532], [-3.192, 5.524, -5.487], [-1.593, 8.292, -5.484], [-1.584, 2.765, -5.509], [0.004, 5.521, -5.483], [0.002, 0.01, -5.502], [1.593, 2.768, -5.515], [-1.598, 11.968, -4.894], [-4.776, 11.97, -4.889], [0.0, 9.217, -4.872], [-3.191, 9.218, -4.883], [1.603, 6.443, -4.871], [-1.594, 6.448, -4.87], [3.188, 3.684, -4.882], [0.005, 3.68, -4.871], [-1.594, 11.965, -2.917], [-4.783, 11.965, -2.917], [0.0, 9.204, -2.917], [-3.188, 9.204, -2.917], [1.594, 6.443, -2.917], [-1.594, 6.443, -2.917], [3.188, 3.682, -2.917], [0.0, 3.682, -2.917], [-4.783, 8.284, -2.277], [-3.188, 11.045, -2.277], [-3.188, 5.522, -2.277], [-1.594, 8.284, -2.277], [-1.594, 2.761, -2.277], [0.0, 5.522, -2.277], [0.0, 0.0, -2.277], [1.594, 2.761, -2.277], [-4.783, 8.284, -0.32], [-3.188, 11.045, -0.32], [-3.188, 5.522, -0.32], [-1.594, 8.284, -0.32], [-1.594, 2.761, -0.32], [0.0, 5.522, -0.32], [0.0, 0.0, -0.32], [1.594, 2.761, -0.32], [-1.594, 11.965, 0.32], [-4.783, 11.965, 0.32], [0.0, 9.204, 0.32], [-3.188, 9.204, 0.32], [1.594, 6.443, 0.32], [-1.594, 6.443, 0.32], [3.188, 3.682, 0.32], [0.0, 3.682, 0.32], [-1.594, 11.965, 2.277], [-4.783, 11.965, 2.277], [0.0, 9.204, 2.277], [-3.188, 9.204, 2.277], [1.594, 6.443, 2.277], [-1.594, 6.443, 2.277], [3.188, 3.682, 2.277], [0.0, 3.682, 2.277], [-4.783, 8.284, 2.917], [-3.188, 11.045, 2.917], [-3.188, 5.522, 2.917], [-1.594, 8.284, 2.917], [-1.594, 2.761, 2.917], [0.0, 5.522, 2.917], [0.0, 0.0, 2.917], [1.594, 2.761, 2.917], [-4.789, 8.286, 4.873], [-3.197, 11.05, 4.877], [-3.19, 5.516, 4.873], [-1.6, 8.281, 4.86], [-1.594, 2.753, 4.882], [0.0, 5.513, 4.877], [-0.007, 0.005, 4.882], [1.592, 2.76, 4.886], [-1.6, 11.969, 5.499], [-4.792, 11.966, 5.518], [-0.009, 9.199, 5.479], [-3.187, 9.205, 5.485], [1.594, 6.437, 5.5], [-1.594, 6.444, 5.486], [3.184, 3.68, 5.53], [-0.004, 3.674, 5.518], [-3.18, 9.206, 7.438], [-1.589, 6.45, 7.438], [-1.612, 11.968, 7.459], [1.587, 6.428, 7.46], [-0.026, 9.19, 7.426], [3.172, 3.673, 7.509], [1.578, 0.924, 7.49], [-0.005, 3.667, 7.49], [-4.779, 8.274, 8.017], [-3.196, 5.532, 8.02], [-0.013, 5.518, 8.073], [-3.199, 11.037, 8.073], [1.585, 2.757, 8.142], [3.169, 5.521, 8.131], [-1.606, 13.791, 8.131], [-1.607, 8.277, 8.106], [-4.73, 8.238, 9.938], [-3.204, 5.593, 9.942], [-0.037, 5.468, 10.042], [-3.254, 11.042, 10.043], [-1.597, 2.823, 10.11], [-6.325, 11.012, 10.109], [1.528, 2.723, 10.158], [-1.61, 8.275, 10.112], [-0.021, 9.195, 10.663], [-4.786, 11.946, 10.724], [-0.019, 3.689, 10.725], [1.516, 6.505, 10.607], [-1.579, 11.868, 10.607], [3.193, 3.685, 10.703], [-3.23, 9.2, 10.664], [-1.62, 6.41, 10.666], [-1.22, 11.002, 12.511], [0.952, 7.238, 12.516], [3.49, 3.851, 12.744], [-3.544, 9.554, 12.736], [-1.466, 5.952, 12.736], [0.414, 9.436, 13.86], [-1.639, 13.1, 14.039], [2.562, 5.83, 14.041], [0.131, 4.281, 13.954], [-4.194, 11.772, 13.954], [-2.051, 8.015, 14.133], [2.264, 3.144, 15.006], [0.155, 6.807, 15.106], [-1.991, 10.528, 15.102], [-0.085, 1.786, 15.449], [-2.234, 5.435, 15.498], [-4.378, 9.147, 15.495], [2.518, 5.734, 16.601], [0.37, 9.414, 16.475], [-1.74, 13.115, 16.599], [0.214, 4.404, 16.692], [-1.921, 8.09, 16.778], [-4.042, 11.785, 16.69], [2.9, 3.509, 17.885], [0.809, 7.229, 17.891], [-1.305, 10.886, 17.889], [0.625, 2.196, 18.085], [-1.475, 5.876, 18.102], [-3.616, 9.584, 18.099], [-1.515, 3.402, 19.141], [-3.653, 7.092, 19.1], [-5.778, 10.786, 19.137], [0.844, 4.793, 19.537], [-1.266, 8.466, 19.542], [-3.395, 12.135, 19.529], [3.033, 3.587, 20.531], [0.9, 7.269, 20.541], [-1.224, 10.946, 20.541], [0.557, 2.162, 20.75], [-1.595, 5.836, 20.762], [-3.705, 9.498, 20.76], [2.616, 5.802, 21.899], [0.51, 9.497, 21.888], [-1.632, 13.168, 21.895], [0.125, 4.378, 22.14], [-1.983, 8.049, 22.154], [-4.118, 11.719, 22.125], [2.304, 3.164, 23.124], [0.202, 6.873, 23.144], [-1.941, 10.523, 23.142], [-0.106, 1.8, 23.52], [-2.18, 5.478, 23.575], [-4.326, 9.133, 23.556], [2.54, 5.783, 24.573], [0.418, 9.403, 24.553], [-1.739, 13.104, 24.537], [0.243, 4.483, 24.787], [-1.856, 8.062, 24.817], [-4.033, 11.788, 24.768], [2.909, 3.548, 25.901], [0.818, 7.187, 25.972], [-1.279, 10.885, 25.916], [0.601, 2.227, 26.049], [-1.47, 5.87, 26.281], [-3.58, 9.568, 26.126]]}}], "notes_on_the_results": {"notes": ["the search could add or remove atoms at the chemical potentials given, as if from a reservoir, and the interface energy includes what that gained; had the two crystals been their only source, with pure elements left over, the same cells would give 2.04 J/m², or less if those elements reacted in turn"]}, "run_times": ["structure search with the learned potential PET-MAD, 2 runs (151 to 226 atoms): 762 to 1,030 s each on 16 vCPUs (Intel Xeon).", "r²SCAN relaxation in our DFT code, 2 runs (151 to 226 atoms): 191 to 364 s each on 16 vCPUs (AMD EPYC).", "r²SCAN single point in our DFT code (151 atoms): 1,375 s on 16 vCPUs (AMD EPYC).", "r²SCAN single point in our DFT code (226 atoms): 210 s on 60 vCPUs (AMD EPYC)."]}